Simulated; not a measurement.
{"formula": "Na6GeI8", "space_group": "Fm-3m", "property": "band gap", "method": {"name": "HSE06, without phonons or spin–orbit coupling, but for the values that name the coupling", "program": "dft", "known_error": "In our tests on 31 oxides and halides of Zn, Cd, Ga, In, Ge, Sn or Sb, HSE06's gap was nearly always narrower than the measured one, by 0.55 eV on average."}, "notes": ["The change that spin–orbit coupling makes to the gap is from HSE06 made self-consistent with it."], "structure": {"cell": {"a": 12.7}, "sites": [["Na", "24d", 0, 0.25, 0.25], ["Ge", "4a", 0, 0, 0], ["I", "8c", 0.25, 0.25, 0.25], ["I", "24e", 0.2397, 0, 0]], "relaxed_in": "r²SCAN+rVV10", "starting_structure": "a calculated one from the Alexandria database"}, "values": {"band_gap_eV": 3.6, "gap_type": "indirect", "valence_top_at": "W", "conduction_bottom_at": "L", "least_direct_gap_eV": 3.79, "least_direct_gap_at": "L", "band_gap_with_spin_orbit_eV": 3.51, "least_direct_gap_with_spin_orbit_eV": 3.66}, "ground_state": {"method": "r²SCAN+rVV10", "program": "dft", "energy_above_hull_meV_per_atom": 7, "band_gap_eV": 3.11, "band_gap_with_spin_orbit_eV": 3.02, "magnetic_order": "none"}, "run_times": {"this_property": ["HSE06 single point with band energies, 2 runs (15 atoms): 16 s (2×2×2 k-mesh, bands at 1 k-point) and 26 s (16 k-points, bands at 2 k-points) on 16 vCPUs (Intel Xeon).", "HSE06+SOC single point with band energies (15 atoms, 2×2×2 k-mesh, bands at 1 k-point): 52 s on 32 vCPUs (Intel Xeon).", "Together these used 39 vCPU-minutes."]}}